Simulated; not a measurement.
{"formula": "SrZn2Sb2", "space_group": "P-3m1", "property": "point defect", "of": {"defect": "V on Zn's site"}, "method": {"name": "r²SCAN+rVV10 supercell at one k-point, searched from several starting structures in PBEsol, corrected for its size, and set against HSE06's band edges", "program": "VASP 6.6.1, with our DFT code for the band edges and the permittivity, and pydefect 0.10.1 for the correction", "known_error": "Twenty-nine levels of Ti to Cu, nearly all in tetrahedral semiconductors, were 0.2 eV from measured ones on average, but both in gaps of over 3.5 eV were 0.8 too high; formation energies were 0.5 eV off for Schottky and Frenkel pairs, nearly all in halides, and a like calculation of neutral oxygen vacancies was 0.8 eV off; those tests had no host whose gap r²SCAN closes."}, "caution": "Some of these results are doubtful; see the notes after them.", "values": {"host_band_gap_eV": 0.38, "stable_charges": [0], "further_charges_may_be_stable": true, "transition_levels": [], "formation_energy_with_fermi_level_at_valence_band_top_eV": {"+2": 1.35, "+1": 0.69, "0": 0.64, "-1": 1.23}, "formation_energy_with_fermi_level_in_mid_gap_eV": 0.64, "growth_for_these_energies": {"favours_the_defect": "most", "chemical_potentials_from_elements_at_0_K_eV": {"V": -0.33, "Zn": -0.13}, "in_equilibrium_with": ["solid V₃Sb from the Materials Project", "solid VSb from the Materials Project", "solid Sr₂ZnSb₂ (structure by analogy)"]}, "unpaired_electrons": {"0": 3}}, "structure": {"cell": {"a": 4.486, "c": 7.684}, "sites": [["Sr", "1a", 0, 0, 0], ["Zn", "2d", "1/3", "2/3", 0.3669], ["Sb", "2d", "1/3", "2/3", 0.729]], "relaxed_in": "r²SCAN+rVV10", "starting_structure": "a measured one from the Crystallography Open Database"}, "ground_state": {"method": "r²SCAN+rVV10", "program": "our DFT code", "energy_above_hull_meV_per_atom": 0, "magnetic_order": "none"}, "notes_on_the_results": {"notes": ["Charges from +3 to −1 were calculated, in a supercell of 50 atoms whose images lie 10.9 Å apart. There, at one mean-value k-point, away from Γ, VASP relaxed 27 defect structures with PBEsol, and then, with r²SCAN+rVV10, the best at each charge that the defect held. A relaxation stops, often at its first step in the second functional, once it is predicted to gain under 4 meV more in the first or 8 meV in the second, and that gain is counted. One that runs out of steps may have up to 50 meV left. The size correction (after Kumagai and Oba) uses a static permittivity of 18 to 21 by axis, from our DFT code's perturbation theory with r²SCAN. That functional gives this crystal next to no gap, so the permittivity is a rough one, from a coarse k-mesh that avoids the points of high symmetry.", "Aligned by the mean electrostatic potential, HSE06's valence-band top lies 0.15 eV below r²SCAN+rVV10's, and its conduction-band bottom 0.25 eV above r²SCAN+rVV10's, whose bands overlap by 0.02 eV with the supercell's settings. Since its bands meet or nearly do, r²SCAN+rVV10's edges needn't be the same states as HSE06's, so whatever rests on them is rough. Spin–orbit coupling is left out, and may narrow that gap by up to a few tenths of an eV. Unless it is said below, a deep level stays put while those edges move, so its depth changes by that edge's shift.", "The defect is neutral at every Fermi level, with no level in the gap. No positive state was found to be stable in the gap (though the crossing (+1/0) lies only 0.04 eV inside the valence band). No negative state was found to be stable in the gap (though the crossing (0/−1) lies only 0.21 eV inside the conduction band).", "At a charge of 0, with three unpaired electrons and 90% of the atoms' spin on one V, it has 4 Sb at 2.70 to 2.78 Å and 3 Zn at 3.07 to 3.14 Å, where Zn had 4 Sb at 2.69 to 2.78 Å and 2 Zn at 3.30 Å.", "Where V has a partly filled d or f shell, its levels are less sure, since r²SCAN misplaces such a shell. At a charge of −1 a state with two unpaired electrons lay lowest in PBEsol, but had some of its charge in a band. So the one that was kept, with four unpaired electrons, may be an excited state, and that charge more stable than it seems.", "With the Fermi level at the valence-band top, the formation energy is 2.15 eV at a charge of +3. By these runs that charge is never stable, and in a larger cell the defect may not keep it.", "At a charge of +2, where it isn't stable, the last carriers may be the band's own, which only so small a cell holds near the defect. Only the nearest neighbours are listed, so longer bonds may be left out.", "The remaining notes are on the crystal's structure and ground state.", "Learned potentials relaxed some other structures of this formula and put them higher, and DFT didn't calculate them, so one may still be lower.", "The ground state's bands, in r²SCAN+rVV10, touch or overlap only slightly, and that functional can close a real gap."]}, "run_times": {"this_property": ["Our DFT code, r²SCAN single point, 2 runs (5 atoms): 6 s (75 k-points) and 9 s (847 k-points) on 4 vCPUs (AMD EPYC).", "Our DFT code, r²SCAN single point with band energies, 2 runs (5 atoms, 375 k-points): 7 s (bands at 9 k-points) and 15 s (bands at 203 k-points) on 4 vCPUs (AMD EPYC).", "Our DFT code, r²SCAN single point with band energies (5 atoms, 375 k-points, bands at 679 k-points): 8 s on 16 vCPUs (AMD EPYC).", "Our DFT code, HSE06 single point with band energies, 4 runs (5 atoms, 144 k-points): from 32 s (bands at 1 k-point) to 52 s (bands at 4 k-points) on 16 vCPUs (AMD EPYC), summing to 3.0 min.", "Our DFT code, r²SCAN single point with band energies (5 atoms, 196 k-points, bands at 4 k-points): 6 s on 4 vCPUs (AMD EPYC).", "Our DFT code, r²SCAN DFPT permittivity and Born charges with their ground state (5 atoms, 75 k-points): 2.4 min on 4 vCPUs (AMD EPYC).", "Our DFT code, r²SCAN DFPT Γ-point phonons with their ground state (5 atoms, 75 k-points): 4.7 min on 4 vCPUs (AMD EPYC).", "pydefect, finite-size charge corrections, 28 runs: 2 to 3 s each on 4 vCPUs (AMD EPYC), summing to 64 s.", "Its runs, timed or not, include those on the perfect crystal, and any on an element, but not those behind its hull of competing phases."]}}